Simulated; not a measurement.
{"formula": "Sr2Hf3S8", "space_group": "C2/m", "property": "lattice thermal conductivity", "of": {"temperature_K": 300}, "method": {"name": "the phonons' Boltzmann equation with three-phonon, four-phonon and isotope scattering, and wave-like tunnelling between branches, on forces from r²SCAN+rVV10", "program": "The DFT code, phono3py 4.13 and FourPhonon 1.3, with our own scripts for the force constants", "known_error": "In our test of r²SCAN near 300 K on 44 crystals that are bonded in three dimensions, it lay typically 13% above single crystals' measured values and 50% above polycrystals', and one in ten was off by a factor of 2."}, "notes": ["The crystal is taken as perfectly ordered, and any mixing of its elements on one kind of site, as in a solid solution, would usually lower the conductivity, and greatly if their masses differ widely.", "The conductivity is a mean over directions, for the perfect lattice as it is at 0 K, whether or not that survives to this temperature.", "The force constants were fitted to the forces in 108 randomly displaced supercells, with Born charges found by perturbation theory with r²SCAN.", "The strongest bonds set the cubic forces' share, which says little of a loosely held atom.", "The carriers' medians are weighted by the heat that each mode carries, and that of the free path needn't be the product of the other two. These medians follow whichever modes still carry the heat, so more scattering can raise them.", "Branches are counted from the lowest at each wavevector.", "The phonons' mesh has 630 wavevectors, and a listed mode's share of the heat is that of all its equivalent wavevectors together. The modes nearest Γ also stand for the longer waves that the mesh misses, so their shares, and those of the lowest frequencies, depend on the mesh.", "Tunnelling between branches is in the conductivity, and is left out of the shares of the heat and of the medians.", "An element's sites are numbered in the order in which the structure lists them.", "Wavevectors q are in the reciprocal axes of the conventional cell.", "The values leave out spin–orbit coupling.", "The remaining notes are on the crystal's structure and ground state.", "The gap in r²SCAN+rVV10 is typically 20 to 30% too narrow, by our tests."], "structure": {"cell": {"a": 14.247, "b": 7.526, "c": 6.453, "beta": 108.59}, "sites": [["Sr", "4i", 0.2624, 0, 0.8335], ["Hf", "2a", 0, 0, 0], ["Hf", "4h", 0, 0.2627, 0.5], ["S", "4i", 0.1033, 0, 0.402], ["S", "4i", 0.3878, 0, 0.5468], ["S", "8j", 0.1049, 0.2332, 0.8981]], "relaxed_in": "r²SCAN+rVV10", "starting_structure": "a calculated one from the Alexandria database"}, "values": {"conductivity_W_per_m_K": 3.5, "conductivity_by_axis_W_per_m_K": {"a": 3.0, "b": 3.3, "c": 4.3}, "isotopically_pure_conductivity_W_per_m_K": 3.6, "conductivity_in_100_nm_grains_W_per_m_K": 2.1, "conductivity_by_axis_within_one_100_nm_grain_W_per_m_K": {"a": 1.8, "b": 2.0, "c": 2.5}, "frequency_below_which_heat_is_carried_in_100_nm_grains_cm-1": {"50%": 44, "90%": 132}, "percent_of_heat_by_the_lowest_three_branches_in_100_nm_grains": 65, "lattice_thermal_diffusivity_mm2_per_s": 2.3, "isochoric_heat_capacity_MJ_per_m3_K": 1.51, "heat_carriers": {"median_free_path_nm": 61, "median_speed_km_per_s": 2.2, "median_lifetime_ps": 26, "percent_of_heat_capacity_that_carries_half_the_heat": 0.64}, "frequency_below_which_heat_is_carried_cm-1": {"50%": 34, "90%": 102}, "percent_of_heat_by_frequency_cm-1": {"0 to 20": 19, "20 to 40": 43, "40 to 60": 18, "60 to 80": 5, "80 to 100": 5, "100 to 120": 3, "120 to 140": 2, "over 140": 5}, "percent_of_heat_by_branch": {"1": 26, "2": 27, "3": 26, "4": 2, "5": 1, "6": 1, "7 to 39": 16}, "modes_that_carry_the_most_heat": [{"branch": 3, "at": "q = (1/5, 0, 0)", "equivalent_wavevectors": 2, "frequency_cm-1": 21, "speed_km_per_s": 4.2, "lifetime_ps": 100, "percent_of_heat": 3.1}, {"branch": 3, "at": "q = (0, 1/7, 0)", "equivalent_wavevectors": 2, "frequency_cm-1": 28, "speed_km_per_s": 4.2, "lifetime_ps": 60, "percent_of_heat": 2.7}, {"branch": 3, "at": "q = (1/5, 0, −1/9)", "equivalent_wavevectors": 2, "frequency_cm-1": 29, "speed_km_per_s": 4.4, "lifetime_ps": 65, "percent_of_heat": 2.6}, {"branch": 3, "at": "q = (1/5, 1/7, −1/9)", "equivalent_wavevectors": 4, "frequency_cm-1": 36, "speed_km_per_s": 3.9, "lifetime_ps": 41, "percent_of_heat": 2.4}, {"branch": 3, "at": "q = (0, 0, 1/9)", "equivalent_wavevectors": 2, "frequency_cm-1": 27, "speed_km_per_s": 4.3, "lifetime_ps": 54, "percent_of_heat": 2.2}, {"branch": 1, "at": "q = (0, 0, 1/9)", "equivalent_wavevectors": 2, "frequency_cm-1": 15, "speed_km_per_s": 2.4, "lifetime_ps": 180, "percent_of_heat": 2.2}, {"branch": 3, "at": "q = (1/5, 1/7, 0)", "equivalent_wavevectors": 4, "frequency_cm-1": 32, "speed_km_per_s": 4.2, "lifetime_ps": 33, "percent_of_heat": 2.2}, {"branch": 1, "at": "q = (1/5, 0, −1/9)", "equivalent_wavevectors": 2, "frequency_cm-1": 10, "speed_km_per_s": 2.2, "lifetime_ps": 190, "percent_of_heat": 2.0}], "heat_capacity_weighted_anharmonic_linewidth_percent_of_frequency": 2.0, "cubic_forces_at_classical_thermal_displacements_percent_of_harmonic": 18, "four_phonon_percent_of_heat_carrying_phonons_scattering": 6, "tunnelling_percent_of_conductivity": 4}, "ground_state": {"method": "r²SCAN+rVV10", "program": "dft", "energy_above_hull_meV_per_atom": 33, "magnetic_order": "none"}, "notes_on_the_results": {"notes": ["The conductivity would be 6% higher without four-phonon scattering, and unchanged in the relaxation-time approximation.", "Our own correction for the longest sound waves, which phono3py's mesh samples poorly, gives 15% of the conductivity.", "The grains' walls are taken to scatter every phonon. The conductivity in grains includes 0.16 W/(m K) of tunnelling, which was calculated again with the walls' scattering added to the modes' widths. The values by axis within one grain include tunnelling.", "Tunnelling isn't calculated again for the mean values without four-phonon scattering and with one isotope of each element, but is held at 0.16 W/(m K).", "By the fitted force constants, the lowest optical mode at Γ is 62 cm⁻¹, moving the atoms mostly along a, with 85% of its kinetic energy on Hf (85% on Hf2); and the lowest mode of the waves that double the cell, at q = (1/2, 1/2, 1/2), is 31 cm⁻¹, with 58% of its kinetic energy on Hf (31% on Hf1 and 27% on Hf2), 29% on S (15% on S3 and 12% on S2) and 13% on Sr. Under 40 cm⁻¹ the fit can be off by tens of cm⁻¹, and can hide a weak instability. A mode can be low because its atoms are heavy, so these shares needn't show which atom is held most loosely.", "A separate calculation of its harmonic spectrum, by frozen waves, found no imaginary mode at its own wavevectors."]}, "run_times": {"this_property": ["Drawing of randomly displaced supercells: 2 s on 4 vCPUs (AMD EPYC).", "r²SCAN+rVV10 single point, 112 runs: from 7 s (39 atoms, 6 k-points) to 36 s (65 atoms, 12 k-points) on 16 vCPUs, summing to 30 min.", "r²SCAN DFPT permittivity and Born charges with their ground state (13 atoms, 48 k-points, further k-points of its own for the field's response): 29 s on 16 vCPUs (AMD EPYC).", "phono3py and FourPhonon, phonon Boltzmann transport with three-phonon scattering and randomly sampled four-phonon processes, after a fit of force constants to given forces (13 atoms, 630 three-phonon q-points): 6.5 min on 16 vCPUs (AMD EPYC).", "Together these used 9.9 vCPU-hours."]}}